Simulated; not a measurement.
{"formula": "Ba3ZnO", "space_group": "Pm-3m", "property": "orbital make-up of the electronic states", "method": {"name": "r²SCAN+rVV10, with Löwdin's projections of the states", "program": "our DFT code", "known_error": "In our tests on 61 crystals, our DFT code and VASP agreed within 0.05 eV on a centre and 1 point on a share nine times in ten, but another choice of orbitals often changes a share by 10 to 60% of itself, and typically moves a centre by 0.1 eV, or by 0.3 for an early metal's d and 0.7 for a metal's p."}, "notes": ["Our DFT code projects the states on free atoms' orbitals, made orthogonal by Löwdin's method, and our own script averages over energy, so counts and shares are approximate.", "A shell's centre is the mean energy of the middle 80% of its filled states, over all its element's atoms, and its marks are the means around their 10% and 90% points. Its count includes its share of the bonds, so a formally empty shell has one too.", "What a shell has below the lowest energy that is counted, as in the 2s bands of N, O and F, is left out, so its count can be short.", "In our tests against measurement (in arXiv:1505.05245 and arXiv:2007.11150), r²SCAN put the d states of Zn and Cd 1.6 to 3.2 eV too high.", "Energies are from the Fermi level, and states are counted down to −12 eV, or −17 for Ba 5p and Zn 3d. A shell may have gaps between its marks, so its centre is a mean and needn't be a level. Weight in a distant band can pull a mark far out, and the centre too.", "Densities of states are of both spins, and are converged to about 5%, except beside narrow peaks and in dips. Those at the Fermi level are averaged over about 0.1 eV, so beside a steep edge they take in its tail.", "The rest of the states lies in shells that aren't named, such as most elements' outer s, or in no orbital, as between the atoms. Most metals' empty p shells aren't projected on, so their neighbours' counts and shares take in part of that weight.", "The empty d shell of Ba is projected on for the shares, and not for the counts.", "The d shell of Ba is wide enough to take in part of the neighbours' states, so its weight at the Fermi level can be too high.", "These states are calculated without spin–orbit coupling, which would split Ba 5p.", "The remaining notes are on the crystal's structure and ground state.", "r²SCAN+rVV10 can give a metal moments that are too large, or that the real one lacks, and can choose the wrong order."], "caution": "The crystal's structure or ground state is in some doubt; see the notes after the results.", "values": {"filled_shells": {"Ba 5p": {"electrons_per_atom": 5.9, "centre_eV": -14.31, "lower_mark_eV": -14.8, "upper_mark_eV": -13.9}, "Zn 3d": {"electrons_per_atom": 10.0, "centre_eV": -6.87, "lower_mark_eV": -6.9, "upper_mark_eV": -6.8}, "O 2p": {"electrons_per_atom": 5.3, "centre_eV": -4.04, "lower_mark_eV": -4.7, "upper_mark_eV": -3.4}}, "states_at_the_fermi_level_per_eV_per_atom": 0.53, "mean_states_per_eV_per_atom_in_ranges_from_the_fermi_level": {"−1.5 to 0 eV": 0.52, "−0.3 to 0 eV": 0.55, "0 to 0.3 eV": 0.97, "0 to 1.5 eV": 0.72}, "shares_at_the_fermi_level_percent": {"Ba 5d": 77, "the rest": 22}, "states_at_the_fermi_level_per_eV_per_atom_of_its_element": {"Ba 5d": 0.69, "Zn 3d": 0.007, "O 2p": 0.013}}, "structure": {"cell": {"a": 5.427}, "sites": [["Ba", "3c", 0, 0.5, 0.5], ["Zn", "1a", 0, 0, 0], ["O", "1b", 0.5, 0.5, 0.5]], "relaxed_in": "r²SCAN+rVV10", "starting_structure": "a calculated one from the Alexandria database"}, "ground_state": {"method": "r²SCAN+rVV10", "program": "our DFT code", "energy_above_hull_meV_per_atom": 52, "magnetic_order": "antiferromagnetic"}, "notes_on_the_results": {"notes": ["Within 1.5 eV of the Fermi level the density of states, per eV and atom and averaged over about 0.1 eV, is highest (1.18) at +0.25 eV. It stays above half of that from +0.03 to +0.53 eV. Within 1.5 eV of the Fermi level it is lowest (0.14) at the lower end of that range.", "The remaining notes are on the crystal's structure and ground state.", "In its magnetic order, a distortion strains the crystal by up to 1.1%, which is averaged out in the structure that is given."]}, "run_times": {"this_property": ["Our DFT code, r²SCAN+rVV10 single point with density of states, 2 runs (10 atoms, 196 k-points, 864-point k-mesh for the density of states, spin-polarised): 36 to 42 s each on 16 vCPUs (AMD EPYC).", "Of these, the runs added for the analysis of the shells (methods run: r²SCAN+rVV10) used 9.6 vCPU-minutes.", "Of these, the runs added for the analysis of the Fermi level (methods run: r²SCAN+rVV10) used 11 vCPU-minutes.", "A calculation may also rest on runs that weren't added for it."]}}